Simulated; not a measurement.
{"formula": "Ta4Nb3W2", "space_group": "C2/m", "property": "optical response and colour of a metal", "method": {"name": "r²SCAN", "program": "dft", "known_error": "In our tests on 21 metals, its reflectance near 633 nm missed the measured one by 4 percentage points in the median, but by 19 to 28 in copper, TiN and AuAl₂, and in an earlier test by 38 in VN."}, "notes": ["The spectrum is that of independent particles, without local fields or spin–orbit coupling. The free electrons' damping isn't calculated, but taken as 0.1 eV. The transitions between bands are smeared by 0.1 eV, and their lifetimes, which would smooth peaks and dips, are left out.", "A reflectance is a flat surface's at normal incidence, and the colour is that of its mirror reflection in daylight. They and ε are means over polarisations. The film is free-standing and has that mean ε, and the sunlight is AM1.5G. The sphere is far smaller than the wavelength, and a value for a range is a mean over photon energy.", "The lowest plasmon is taken as the first energy at which ε₁ rises through zero with an ε₂ under 2, or under 5 if that zero is sharp. The strongest peak of energy loss can lie far higher. Over 8 eV ε₁ often grazes zero, so the plasmon can be many eV wide, and another zero could have counted. Its energy hasn't been tested against measurement."], "structure": {"cell": {"a": 13.965, "b": 3.252, "c": 7.307, "beta": 108.63}, "sites": [["Ta", "4i", 0.2212, 0, 0.3258], ["Ta", "4i", 0.444, 0, 0.6646], ["Nb", "2a", 0, 0, 0], ["Nb", "4i", 0.1124, 0, 0.6744], ["W", "4i", 0.3315, 0, 0.0011]], "relaxed_in": "r²SCAN", "starting_structure": "a calculated one from the Alexandria database"}, "values": {"unscreened_plasma_energy_of_free_electrons_eV": 7.07, "least_unscreened_plasma_energy_over_polarisations_eV": 6.5, "polarisation_of_plasmon_and_onset": "in the direction in which the crystal conducts best", "lowest_plasmon_eV": 22.82, "interband_onset_eV": null, "reflectance_percent": {"450 nm": 50, "550 nm": 51, "633 nm": 52, "650 nm": 52}, "permittivity_at_633_nm": {"ε1": -0.23, "ε2": 18}, "interband_ε2": {"0.5 eV": 69, "0.75 eV": 26, "1 eV": 13, "1.25 eV": 11, "1.5 eV": 12, "2 eV": 17, "3 eV": 19, "5 eV": 20}, "plasmonic_quality_−ε1/ε2_at_633_nm": 0.01, "colour_CIELAB": {"L*": 77, "a*": 0, "b*": 1, "C*": 1}, "sunlight_absorbed_by_an_opaque_piece_percent": 33, "daylight_through_a_10_nm_film_percent": 24, "width_of_hyperbolic_range_eV": 0.0, "absorption_of_a_small_sphere_in_water_um2_per_um3": {"400 to 700 nm": 13, "700 to 1350 nm": 5.4}, "mean_interband_ε2_from_800_to_2500_nm": 21}, "ground_state": {"method": "r²SCAN", "program": "dft", "energy_above_hull_meV_per_atom": 37, "magnetic_order": "none"}, "notes_on_the_results": {"notes": ["The free electrons' plasma energy is 7.07 eV (8.0 along b, 6.7 at 10° from a and 6.5 at 29° from c). The plasmon is given for light polarised in the direction in which the crystal conducts best. That polarisation's ε₁ first rises through zero at 2.26 eV, but with an ε₂ of 18 that is too damped to count as a plasmon. The lowest zero that is sharp, or has little loss, is the plasmon at 22.82 eV.", "Up to 8 eV, the mean ε₂ of the transitions between bands has local peaks of 19 at 3.0 eV and 21 at 5.3 eV. For light polarised in the direction in which the crystal conducts best, the ε₂ of the transitions between bands is already over 1 at 0.3 eV, the lowest energy that is looked at, so no onset is given. A clear window, in which it stays under 1 just above the plasmon, is looked for only where the plasmon lies under 5 eV.", "At 633 nm, by axis, ε is −0.96 + 18i along b, −0.50 + 17i at 4° from a and 0.76 + 19i nearly perpendicular to the ab plane.", "The absorption of a small sphere of it in water has no strong, clear peak between 0.5 and 5 eV. The sphere's plasmon needs ε₁ near −3.5 and a small ε₂.", "From 1.88 eV to 2.26 eV, ε₁ is negative for one polarisation and positive for another, and that is the widest of several such stretches. But to count as hyperbolic it has to be larger in size than ε₂ in both, and no such range is 0.05 eV wide. Within that stretch it comes nearest at 1.98 eV, where ε is −0.84 + 18i along b and 0.87 + 19i nearly perpendicular to the ab plane."]}, "run_times": {"this_property": ["r²SCAN single point with independent-particle optics (9 atoms, 441 k-points, 154 bands, k·p interpolation between the k-points): 67 s on 16 vCPUs (AMD EPYC)."]}}